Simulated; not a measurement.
{"formula": "La4RhIrAu2", "space_group": "P2/m", "property": "Mössbauer parameters", "of": {"nucleus": "197Au"}, "method": {"name": "r²SCAN", "program": "dft", "known_error": "Those of linear gold(I) were 11 to 38% too small, and those of square-planar gold(III) up to 1.9 mm/s off, most of all where the measured one is near zero."}, "notes": ["Spin–orbit coupling is left out, which can move the gradients at and beside Ir and Au. In our tests it moved some heavy elements' by next to nothing, and Bi's in Bi₂Se₃ by over half.", "The line was fitted to shifts from −1.47 to +2.45 mm/s, so one outside that range may be further off."], "caution": "Some of these results are doubtful; see the notes after them.", "values": {"sites": {"Au1": {"isomer_shift_mm_per_s": null, "quadrupole_splitting_mm_per_s": 0.17, "Vzz_1e21_V_per_m2": 1.59, "asymmetry": 0.4, "Vzz_axis": "at 53° to its shortest bond (to La)"}, "Au2": {"isomer_shift_mm_per_s": null, "quadrupole_splitting_mm_per_s": 0.1, "Vzz_1e21_V_per_m2": 0.93, "asymmetry": 0.07, "Vzz_axis": "at 45° to its shortest bond (to La)"}}}, "structure": {"cell": {"a": 7.302, "b": 4.227, "c": 7.62, "beta": 108.76}, "sites": [["La", "2m", 0.2614, 0, 0.7814], ["La", "2n", 0.2412, 0.5, 0.219], ["Rh", "1a", 0, 0, 0], ["Ir", "1e", 0.5, 0.5, 0], ["Au", "1f", 0, 0.5, 0.5], ["Au", "1g", 0.5, 0, 0.5]], "relaxed_in": "r²SCAN", "starting_structure": "a calculated one from the Alexandria database"}, "ground_state": {"method": "r²SCAN", "program": "dft", "energy_above_hull_meV_per_atom": 38, "magnetic_order": "none"}, "notes_on_the_results": {"notes": ["The parameters are for atoms at rest. Velocities are for the γ ray of 77.3 keV. The splitting has the sign of eQVzz, for the ground level's tabulated quadrupole moment Q of +547 mb (Stone, IAEA, INDC(NDS)-0833, 2021). A site's number counts its element's sites in the structure's order.", "At Au1 the isomer shift comes out as +8.96 mm/s.", "At Au1, a coarser mesh of k-points changes the quadrupole splitting by 0.03 mm/s.", "At Au2 the isomer shift comes out as +8.94 mm/s.", "At Au2, a coarser mesh of k-points changes the quadrupole splitting by 0.02 mm/s.", "By Löwdin's projections in the DFT code, Au1's d orbitals hold 9.66 electrons, and dxy + dx²−y² − (dxz + dyz)/2 − dz² is +0.02, with z along the axis of Vzz; Au2's d orbitals hold 9.65 electrons, and dxy + dx²−y² − (dxz + dyz)/2 − dz² is +0.02, with z along the axis of Vzz. These counts move charge from anions to cations, so they compare only between sites with like neighbours, and to about 0.03 electron. A positive imbalance makes Vzz more positive, but uneven p orbitals, which aren't counted, often outweigh it.", "The isomer shift is against a source in Pt, from the density at the nucleus by a straight line that is fitted to the measured shifts of 12 sites. It misses those by nearly a fifth of their range, so the shift isn't given as a value."]}, "run_times": {"this_property": ["r²SCAN single point with electric field gradients (8 atoms, 1,760 k-points): 59 s on 16 vCPUs (Intel Xeon).", "r²SCAN single point with electric field gradients on a coarser k-mesh as a check (8 atoms, 864 k-points): 3.8 min on 4 vCPUs (Intel Xeon).", "r²SCAN single point (8 atoms, 384 k-points): 17 s on 16 vCPUs (AMD EPYC).", "Together these used 35 vCPU-minutes."]}}